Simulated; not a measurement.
{"property": "core-level binding energies and their shifts (XPS)", "surface": "α-cristobalite SiO₂(101) with 4.9 single silanols per nm²", "species": "What this step leaves on the surface.", "step": "Oxidant's insertion, on α-cristobalite SiO₂(101) with 4.9 single silanols per nm²: first SiMe(OMe)₃ binds at O–H and loses OMe as MeOH; and in this step O₃ enters the grafted atom's bond to Me", "equation": "O–SiMe(OMe)₂* + O₃ → O–Si(OMe)₂(OOOMe)*", "notation": "A star marks what is bound to the surface. The atoms before a grafted atom count the surface's hydrogens that its ligands have taken, and it may be bonded to more. Me is methyl and OMe is methoxo.", "molecules": ["SiMe(OMe)₃, trimethoxy(methyl)silane", "O₃, ozone"], "structure_from": "r²SCAN+rVV10 in our DFT code relaxed it, after a search with a learned potential. In that functional the step's energy is -2.85 eV, where a negative one is downhill. That doesn't show that the step occurs, and the product may have lower forms.", "series": ["Core levels after a step on α-cristobalite SiO₂(101) with 4.9 single silanols per nm²: first a precursor of Si binds at O–H and loses OMe as MeOH; and in this step O₃ enters the grafted atom's bond to Me, changing the rest of the precursor"], "slab": "The slab was cut from the bulk crystal, with two sheets of tetrahedra. Its lowest layers are held at the bulk's places, and their cut bonds are capped with H. Its top was annealed with the learned potential PET-MAD-S 1.6, and r²SCAN+rVV10 then chose among several forms. Here its cell has 69 O, 33 Si, 24 H and 3 C in all, on 1.63 nm², which makes 0.61 of the added species per nm².", "definition": "A binding energy is the energy that takes one electron out of that atom's core shell, with the other electrons relaxed and the nuclei held, as in the main line of an X-ray photoelectron spectrum (XPS). It counts from the clean face's vacuum level, with the substrate's own lines held where they are on the clean face, as spectra are aligned in practice. A measured spectrum counts from the sample's Fermi level, and so lies several eV lower, so it's the distances between the lines here, the substrate's included, that compare with one. A shift is this line less the other, so that a positive one is a higher binding energy. Its initial-state part is the change in the depth of the shell's Kohn–Sham level without a hole, and its final-state part is the rest, which is negative where the hole is better screened. Satellites, multiplets and vibrations are left out.", "method": "Plane-wave PAW DFT in VASP 6.6.1, in r²SCAN, HSE06 and PBEsol, all on that one structure, with a cutoff of 450 eV, real-space projectors, Gaussian smearing of 0.05 eV, the Γ point, and the Coulomb kernel cut off across the vacuum. The PAW files are O, Si_GW, H and C. Each energy is the difference of two self-consistent total energies, with and without the hole (ΔSCF). The hole is spherical and has no spin, and the rest of the core is frozen. The runs have no spin. The electron leaves the slab. Our own classical correction turns the thin slab, with a hole in every cell, into a thick solid with one hole. It treats the hole as a charge in a layered dielectric (after Komsa and Pasquarello, Phys. Rev. Lett. 110, 095505, 2013), whose permittivity is the slab's own answer to a field in r²SCAN. With a hole the bands' fillings are held, with few or no empty bands, so VASP's warnings of too few bands and of their order are expected. The energy is minimised until a step gains under 3 meV, or for at most 16 steps (twice, if those still gain over 30), in PBEsol from the ground state's orbitals, and then in each other functional from the last one's. That aims at the state which grows out of the ground state, though where the hole pulls an empty level down, electrons can drift into it. Charges are Bader's, from critic2, and count the hole's own. They're only a rough guide to a shift, since a hole makes its atom's basin swell, and the border between two atoms of one element moves easily. So a species' gain of Bader electrons overstates what the hole draws from the slab, most of all where its atom is bonded to the surface. A bond here is a distance within about 0.4 Å of the sum of two covalent radii. For H that is 0.3 Å, so a line's fragment may be named without an H that bridges to the surface.", "scale": "The calculation gives only differences, so each functional is made to match one measured line of each element, which no shift depends on: Si 2p3/2 at 107.1 eV in SiH4 gas (our estimate from the 107.3 eV that Ozaki et al., 2016 give for Si 2p, which we take for the doublet's centre); O 1s at 539.9 eV in H2O gas (as given by Ozaki et al., 2016); C 1s at 290.84 eV in CH4 gas (as given by Wang and Chong, 2025).", "known_errors": "Our lab check was on OH, water and small molecules on oxides, half of them on TiO₂. r²SCAN missed 14 measured shifts between two lines of one element in one sample by 0.30 eV on average, or 11% of their mean size (HSE06 by 0.31 eV and PBEsol by 0.29 eV), and by 1.1 at most, and had the right sign in 14 of the 14 of 0.2 eV or more. It missed 4 distances between lines of unlike elements by 0.34 eV on average, or 0.16% (HSE06 by 0.26 eV and PBEsol by 0.53 eV), and by 0.5 at most. That met our own marks. It had no case like this one, with such a species on this sort of substrate, so these values' errors may be larger. On the molecules by which we chose the PAW files, r²SCAN's shifts differed on average from those of all-electron PySCF, whose whole core relaxes, by 0.18 eV for Si (7%; 6 molecules; 0.11 eV in the final-state part alone), 0.03 eV for O (2%; 8 molecules; 0.05 eV in the final-state part alone) and 0.05 eV for C (1%; 10 molecules; 0.03 eV in the final-state part alone). In tests on a few insulators and semiconductors, a line moved by 0.03 eV on average and 0.16 at most with the holes twice as far apart, at the same coverage (21 holes, in PBEsol); by 0.03 eV on average and 0.10 at most with a thicker slab (9 holes, in PBEsol); by 0.01 eV on average and 0.08 at most with a finer k-mesh (15 holes, in PBEsol); by 0.03 eV on average and 0.13 at most with a cutoff of 600 eV and exact projectors (9 holes, in r²SCAN). Between our thin slabs of one compound, the distance of the substrate's own lines from each other varies by up to about 0.4 eV (0.7 in SrTiO₃). No shift of a surface species from a free molecule was checked against measurements, and such a one also has the error of the face's vacuum level. The lines are for this coverage, and include the field of the species in the other cells. In three PBEsol tests outside metals, a quarter of the coverage moved a line by 0.14 to 0.37 eV, or 14 to 27% of the species' change to the vacuum level. A line also depends on its structure: bonds 0.02 Å shorter moved one molecule's Hf 4f by 0.22 eV.", "doubts_on_the_structure": ["Each line's atom is described by its bonds in the structure that was used."], "substrate": {"about": "Its own lines are of a hole on one atom near the clean slab's middle, which is only 4 Å under its outermost atoms, moved by their initial-state shifts to the mean of that element's atoms there.", "binding_energy_eV": {"Si 2p3/2": {"r²SCAN": 108.64, "HSE06": 108.69, "PBEsol": 108.4}, "O 1s": {"r²SCAN": 537.97, "HSE06": 537.95, "PBEsol": 537.94}}, "electronic_permittivity_in_the_slab's_middle_in_r²SCAN": 2.2, "change_of_the_vacuum_level_from_the_clean_face's_in_r²SCAN_eV": -0.28}, "lines": [{"line": "Si 2p3/2", "atom": "Si1", "which_is": "Si in C3H9O5Si, bonded to 3 O, and to O of the surface", "atoms_like_it_with_itself": 1, "bond_lengths_ang": {"O": [1.62, 1.63, 1.65], "surface O": [1.6]}, "height_over_the_clean_face's_outermost_heavy_atom_ang": 1.2, "binding_energy_eV": {"r²SCAN": 108.58, "HSE06": 108.67, "PBEsol": 108.35}, "shifts": [{"from": "the substrate's own line", "eV": {"r²SCAN": -0.07, "HSE06": -0.02, "PBEsol": -0.05}, "initial-state_part_in_r²SCAN_eV": -0.05, "final-state_part_in_r²SCAN_eV": -0.02}, {"from": "free SiMe(OMe)3's Si bonded to 3 O and C", "eV": {"r²SCAN": 1.27, "HSE06": 1.32, "PBEsol": 1.14}, "initial-state_part_in_r²SCAN_eV": 1.9, "final-state_part_in_r²SCAN_eV": -0.63}], "in_r²SCAN": {"bader_charge_without_and_with_the_hole_e": [3.2, 3.42], "species'_gain_of_bader_electrons_with_the_hole": 0.22, "correction_for_the_hole's_images_already_included_eV": 2.2}}, {"line": "O 1s", "atom": "O2", "which_is": "O in C3H9O5Si, bonded to C and Si", "atoms_like_it_with_itself": 2, "bond_lengths_ang": {"C": [1.44], "Si": [1.62]}, "hydrogen_bonds": ["accepted from O, 1.73 Å from the H"], "height_over_the_clean_face's_outermost_heavy_atom_ang": 1.2, "binding_energy_eV": {"r²SCAN": 538.55, "HSE06": 538.55, "PBEsol": 538.61}, "shifts": [{"from": "the substrate's own line", "eV": {"r²SCAN": 0.58, "HSE06": 0.6, "PBEsol": 0.67}, "initial-state_part_in_r²SCAN_eV": 0.48, "final-state_part_in_r²SCAN_eV": 0.1}, {"from": "free SiMe(OMe)3's O bonded to C and Si", "eV": {"r²SCAN": 0.69, "HSE06": 0.71, "PBEsol": 0.64}, "initial-state_part_in_r²SCAN_eV": 1.45, "final-state_part_in_r²SCAN_eV": -0.76}], "in_r²SCAN": {"bader_charge_without_and_with_the_hole_e": [-1.4, -0.8], "species'_gain_of_bader_electrons_with_the_hole": 0.11, "range_of_the_like_atoms'_initial-state_shifts_from_this_one_eV": [0.0, 0.1], "correction_for_the_hole's_images_already_included_eV": 2.22}}, {"line": "C 1s", "atom": "C3", "which_is": "C in C3H9O5Si, bonded to 3 H and O", "atoms_like_it_with_itself": 3, "bond_lengths_ang": {"H": [1.09, 1.09, 1.09], "O": [1.44]}, "height_over_the_clean_face's_outermost_heavy_atom_ang": 2.3, "binding_energy_eV": {"r²SCAN": 292.46, "HSE06": 292.5, "PBEsol": 292.36}, "shifts": [{"from": "free SiMe(OMe)3's C bonded to 3 H and O", "eV": {"r²SCAN": 0.24, "HSE06": 0.26, "PBEsol": 0.19}, "initial-state_part_in_r²SCAN_eV": 0.83, "final-state_part_in_r²SCAN_eV": -0.59}], "in_r²SCAN": {"bader_charge_without_and_with_the_hole_e": [0.43, -0.58], "species'_gain_of_bader_electrons_with_the_hole": 0.09, "range_of_the_like_atoms'_initial-state_shifts_from_this_one_eV": [-0.32, 0.12], "correction_for_the_hole's_images_already_included_eV": 2.29}}, {"line": "O 1s", "atom": "O4", "which_is": "O in C3H9O5Si, bonded to 2 O", "atoms_like_it_with_itself": 1, "bond_lengths_ang": {"O": [1.38, 1.52]}, "height_over_the_clean_face's_outermost_heavy_atom_ang": 2.4, "doubt": "Its energy was slow to settle, probably as electrons drifted into a level that the hole pulls down. So every functional's value may include some or all of that transfer, and a measured line may be split, or lie higher. ", "binding_energy_eV": {"r²SCAN": 540.73, "HSE06": 540.98, "PBEsol": 540.7}, "shifts": [{"from": "the substrate's own line", "eV": {"r²SCAN": 2.76, "HSE06": 3.02, "PBEsol": 2.76}, "initial-state_part_in_r²SCAN_eV": 3.25, "final-state_part_in_r²SCAN_eV": -0.49}, {"from": "free O3's O bonded to 2 O", "eV": {"r²SCAN": -6.57, "HSE06": -6.55, "PBEsol": -6.55}, "initial-state_part_in_r²SCAN_eV": -4.34, "final-state_part_in_r²SCAN_eV": -2.23}], "in_r²SCAN": {"bader_charge_without_and_with_the_hole_e": [-0.07, 0.01], "species'_gain_of_bader_electrons_with_the_hole": 0.09, "correction_for_the_hole's_images_already_included_eV": 2.27}}, {"line": "O 1s", "atom": "O5", "which_is": "O in C3H9O5Si, bonded to O and Si", "atoms_like_it_with_itself": 1, "bond_lengths_ang": {"O": [1.52], "Si": [1.65]}, "height_over_the_clean_face's_outermost_heavy_atom_ang": 2.4, "doubt": "Its energy was slow to settle, probably as electrons drifted into a level that the hole pulls down. So every functional's value may include some or all of that transfer, and a measured line may be split, or lie higher. ", "binding_energy_eV": {"r²SCAN": 538.4, "HSE06": 538.56, "PBEsol": 538.36}, "shifts": [{"from": "the substrate's own line", "eV": {"r²SCAN": 0.42, "HSE06": 0.61, "PBEsol": 0.42}, "initial-state_part_in_r²SCAN_eV": 1.14, "final-state_part_in_r²SCAN_eV": -0.72}, {"from": "free O3's O bonded to O", "eV": {"r²SCAN": -3.35, "HSE06": -3.19, "PBEsol": -3.41}, "initial-state_part_in_r²SCAN_eV": -1.45, "final-state_part_in_r²SCAN_eV": -1.9}], "in_r²SCAN": {"bader_charge_without_and_with_the_hole_e": [-0.87, -0.52], "species'_gain_of_bader_electrons_with_the_hole": 0.09, "correction_for_the_hole's_images_already_included_eV": 2.27}}, {"line": "O 1s", "atom": "O6", "which_is": "O in C3H9O5Si, bonded to O and C", "atoms_like_it_with_itself": 1, "bond_lengths_ang": {"O": [1.38], "C": [1.43]}, "height_over_the_clean_face's_outermost_heavy_atom_ang": 2.5, "doubt": "Its energy was slow to settle, probably as electrons drifted into a level that the hole pulls down. So every functional's value may include some or all of that transfer, and a measured line may be split, or lie higher. ", "binding_energy_eV": {"r²SCAN": 540.01, "HSE06": 540.08, "PBEsol": 540.06}, "shifts": [{"from": "the substrate's own line", "eV": {"r²SCAN": 2.04, "HSE06": 2.13, "PBEsol": 2.12}, "initial-state_part_in_r²SCAN_eV": 2.13, "final-state_part_in_r²SCAN_eV": -0.09}, {"from": "free O3's O bonded to O", "eV": {"r²SCAN": -1.74, "HSE06": -1.67, "PBEsol": -1.71}, "initial-state_part_in_r²SCAN_eV": -0.45, "final-state_part_in_r²SCAN_eV": -1.29}], "in_r²SCAN": {"bader_charge_without_and_with_the_hole_e": [-0.5, -0.26], "species'_gain_of_bader_electrons_with_the_hole": 0.07, "correction_for_the_hole's_images_already_included_eV": 2.27}}, {"line": "O 1s", "atom": "O7", "which_is": "surface O bonded to Si, and to Si of the species", "atoms_like_it_with_itself": 1, "bond_lengths_ang": {"Si": [1.62], "species Si": [1.6]}, "height_over_the_clean_face's_outermost_heavy_atom_ang": -0.3, "binding_energy_eV": {"r²SCAN": 538.28, "HSE06": 538.27, "PBEsol": 538.25}, "shifts": [{"from": "the substrate's own line", "eV": {"r²SCAN": 0.31, "HSE06": 0.31, "PBEsol": 0.31}, "initial-state_part_in_r²SCAN_eV": 0.28, "final-state_part_in_r²SCAN_eV": 0.03}], "in_r²SCAN": {"bader_charge_without_and_with_the_hole_e": [-1.62, -0.9], "correction_for_the_hole's_images_already_included_eV": 2.08}}], "agreement_of_the_functionals": {"shifts_whose_sign_they_agree_on": 11, "shifts_whose_sign_they_disagree_on": 0, "other_shifts_within_0.1_eV_of_zero_in_one_or_more": 1, "their_mean_span": "0.11 eV, or 7% of the shifts' mean size"}, "clean_face's_top_atoms'_binding_energies_in_r²SCAN_eV": ["O bonded to H and Si, 0.3 Å deep: 538.52", "Si bonded to 4 O, 1.4 Å deep: 108.74", "O bonded to 2 Si, 1.3 Å deep: 538.13", "Si bonded to 4 O, 1.8 Å deep: 108.64", "O bonded to 2 Si, 1.9 Å deep: 538.04", "Si bonded to 4 O, 2.3 Å deep: 108.73", "O bonded to 2 Si, 2.9 Å deep: 537.98", "Si bonded to 4 O, 2.9 Å deep: 108.63"], "structure": {"about": "In Å, with z along the outward normal. The atoms with lines are numbered, and the rest of the species and the slab's nearest atoms follow.", "cell_ang": [[12.857, 0.0, 0.0], [-2.052, 12.692, 0.0], [0.0, 0.0, 22.0]], "atoms": ["Si1 0.00 0.00 0.00", "O2 1.29 -0.98 0.01", "C3 1.82 -1.75 1.11", "O4 -1.22 -1.86 1.18", "O5 -1.01 -0.35 1.25", "O6 -2.57 -2.08 1.32", "O7 -0.67 -0.07 -1.45", "C -3.22 -1.87 0.06", "H -4.25 -2.16 0.23", "H -3.17 -0.82 -0.21", "H -2.77 -2.50 -0.71", "C 1.27 2.02 1.25", "O 0.38 1.57 0.21", "H 2.28 1.64 1.07", "H 0.91 1.70 2.23", "H 1.29 3.11 1.21", "H 1.17 -1.68 1.98", "H 2.81 -1.37 1.35", "H 1.90 -2.78 0.78", "Si -0.67 -0.67 -2.96", "H 2.61 -0.22 -0.81", "H -0.37 2.87 -0.69", "O -6.23 -2.96 -1.18", "O -0.08 0.44 -3.97", "O -2.17 -1.10 -3.36", "O 0.21 -2.01 -3.03", "O 3.30 0.42 -1.05", "O -9.56 -3.19 -1.44", "O -0.89 3.59 -1.11", "O -4.65 -1.20 -2.49", "H -6.04 -3.90 -1.16", "H -8.66 -2.99 -1.15", "O -3.52 -4.49 -2.95", "O -0.94 -4.37 -2.50", "Si -5.93 -2.19 -2.59", "Si -3.63 -0.42 -3.48", "O -3.46 1.13 -3.06", "O 1.91 1.83 -2.87", "Si -2.21 -5.36 -2.58", "Si 0.75 1.84 -4.00", "O -2.59 -6.04 -1.15"]}, "run_times": ["the ground state of a slab in VASP, in PBEsol and then r²SCAN and then HSE06, with its answer to a field (129 atoms): 1,359 s on 16 vCPUs (AMD EPYC).", "a core hole of a slab in VASP, in PBEsol and then r²SCAN and then HSE06, 7 runs (129 atoms): 664 to 1,280 s each on 16 vCPUs (AMD EPYC, Intel Xeon)."]}